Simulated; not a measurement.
{"formula": "C12H8CoN10", "space_group": "C2/m", "property": "orbital make-up of the electronic states", "method": {"name": "r²SCAN+rVV10, with Löwdin's projections of the states", "program": "our DFT code", "known_error": "In our tests on 61 crystals, our DFT code and VASP agreed within 0.05 eV on a centre and 1 point on a share nine times in ten, but another choice of orbitals often changes a share by 10 to 60% of itself, and typically moves a centre by 0.1 eV, or by 0.3 for an early metal's d and 0.7 for a metal's p."}, "notes": ["Our DFT code projects the states on free atoms' orbitals, made orthogonal by Löwdin's method, and our own script averages over energy, so counts and shares are approximate.", "A shell's centre is the mean energy of the middle 80% of its filled states, over all its element's atoms, and its marks are the means around their 10% and 90% points. Its count includes its share of the bonds, so a formally empty shell has one too.", "What a shell has below the lowest energy that is counted, as in the 2s bands of N, O and F, is left out, so its count can be short.", "Energies are from the valence-band top, and states are counted down to −12 eV. A shell may have gaps between its marks, so its centre is a mean and needn't be a level. Weight in a distant band can pull a mark far out, and the centre too.", "The shares of the highest filled and the lowest empty state are means over any states that are degenerate with them. Those within 0.3 eV can differ, since a flatter band nearby can outweigh that state.", "The rest of the states lies in shells that aren't named, such as most elements' outer s, or in no orbital, as between the atoms. Most metals' empty p shells aren't projected on, so their neighbours' counts and shares take in part of that weight.", "The remaining notes are on the crystal's structure and ground state.", "Without a U, the gap in r²SCAN+rVV10 of a compound with moments on an open d shell can be several times too narrow.", "r²SCAN+rVV10 can choose the wrong magnetic order, or give one to a crystal that really has none."], "caution": "The crystal's structure or ground state is in some doubt; see the notes after the results.", "structure": {"cell": {"a": 16.27, "b": 7.301, "c": 6.175, "beta": 106.2}, "sites": [["Co", "2a", 0, 0, 0], ["C", "4i", 0.1244, 0, 0.7566], ["C", "4i", 0.2054, 0, 0.7232], ["C", "4i", 0.2576, 0, 0.1212], ["C", "4i", 0.2747, 0, 0.9126], ["C", "8j", 0.0546, 0.3459, 0.3106], ["N", "4i", 0.1131, 0, 0.9631], ["N", "4i", 0.179, 0, 0.146], ["N", "4i", 0.4162, 0, 0.5935], ["N", "8j", 0.0332, 0.201, 0.2366], ["H", "4i", 0.0671, 0, 0.6174], ["H", "4i", 0.2106, 0, 0.5519], ["H", "4i", 0.3087, 0, 0.2777], ["H", "4i", 0.34, 0, 0.9028]], "relaxed_in": "r²SCAN+rVV10", "starting_structure": "a measured one from the Crystallography Open Database"}, "values": {"filled_shells": {"Co 3d": {"electrons_per_atom": 7.4, "centre_eV": -1.5, "lower_mark_eV": -5.7, "upper_mark_eV": -0.3}, "C 2p": {"electrons_per_atom": 2.3, "centre_eV": -6.06, "lower_mark_eV": -9.3, "upper_mark_eV": -3.4}, "N 2p": {"electrons_per_atom": 3.2, "centre_eV": -5.01, "lower_mark_eV": -8.0, "upper_mark_eV": -2.1}, "H 1s": {"electrons_per_atom": 0.6, "centre_eV": -7.34, "lower_mark_eV": -9.7, "upper_mark_eV": -4.6}}, "shares_within_0.3_eV_of_the_valence_band_top_percent": {"Co 3d": 67, "N 2p": 15, "C 2p": 3, "the rest": 15}, "shares_within_0.3_eV_of_the_conduction_band_bottom_percent": {"N 2p": 39, "C 2p": 36, "Co 3d": 18, "the rest": 7}, "shares_of_the_highest_filled_state_percent": {"Co 3d": 65, "N 2p": 17, "C 2p": 3, "the rest": 15}, "shares_of_the_lowest_empty_state_percent": {"N 2p": 48, "C 2p": 48, "the rest": 4}, "other_spins_edge_below_the_valence_band_top_eV": 0.31, "other_spins_edge_above_the_conduction_band_bottom_eV": 0.03, "top_and_bottom_have_opposite_spins": true}, "ground_state": {"method": "r²SCAN+rVV10", "program": "our DFT code", "energy_above_hull_meV_per_atom": 331, "magnetic_order": "ferromagnetic"}, "notes_on_the_results": {"notes": ["The remaining notes are on the crystal's structure and ground state.", "Its volume ends 7% smaller than in the measured structure from which it began. The calculation leaves out thermal and zero-point expansion.", "An atom of Co has a shortest bond of 1.92 Å, against 2.11 in the starting structure. So it may have ended in a lower spin state than the real crystal's, and then the structure, moments and gap aren't the real one's."]}, "run_times": {"this_property": ["Our DFT code, r²SCAN+rVV10 single point with density of states (31 atoms, 80 k-points, 810-point k-mesh for the density of states, spin-polarised): 2.1 min on 16 vCPUs (AMD EPYC)."]}}